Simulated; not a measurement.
{"formula": "Mg2Zn3", "space_group": "Fdd2", "property": "plasma frequency and Fermi velocity", "method": {"name": "r²SCAN", "program": "The DFT code and BoltzTraP2 26.3.1", "known_error": "In our tests on 28 metals, its plasma frequencies missed the measured ones by 13% in the median and were mostly too high, most of all in the magnets Fe and FeSn, at 1.7 and 2.6 times the measured."}, "notes": ["BoltzTraP2 interpolated the bands from 3768 irreducible k-points. The sums over the Fermi surface are at 300 K, without spin–orbit coupling. The plasma frequency is Drude's, unscreened. All electrons are taken to have one mean free path λ, which isn't calculated. Correlations that make electrons heavier are left out."], "caution": "The crystal's structure or ground state is in some doubt; see the notes after the results.", "values": {"plasma_frequency_eV": 6.14, "rms_fermi_velocity_1e5_m_per_s": 8.88, "resistivity_times_mean_free_path_1e-16_ohm_m2": 12.5, "lowest_plasma_frequency_eV": 5.59, "highest_plasma_frequency_eV": 6.71, "resistivity_times_mean_free_path_along_best_axis_1e-16_ohm_m2": 10.7, "resistivity_times_mean_free_path_along_worst_axis_1e-16_ohm_m2": 14.8}, "structure": {"cell": {"a": 8.913, "b": 14.844, "c": 5.288}, "sites": [["Mg", "16b", 0.0762, 0.201, 0], ["Zn", "8a", 0, 0, 0.1893], ["Zn", "16b", 0.0719, 0.1247, 0.5055]], "relaxed_in": "r²SCAN", "starting_structure": "a calculated one from the Alexandria database"}, "ground_state": {"method": "r²SCAN", "program": "dft", "energy_above_hull_meV_per_atom": 86, "magnetic_order": "none"}, "notes_on_the_results": {"notes": ["The plasma frequency is 6.71 eV along b, 6.08 along a and 5.59 along c, with a root mean square of 6.14. On their own k-mesh, these sums have 0.32 states per eV and atom at the Fermi level.", "The resistivity times λ is 10.7 × 10⁻¹⁶ Ω m² along b, 12.5 along a and 14.8 along c, with a harmonic mean of 12.5.", "The remaining notes are on the crystal's structure and ground state.", "Another structure of this formula, one from Alexandria in space group Cmce, lies 36 meV per atom below the crystal."]}, "run_times": {"this_property": ["r²SCAN single point with band energies, 10 runs (10 atoms, 288 k-points): from 12 s (bands at 88 k-points) to 74 s (bands at 1,884 k-points) on 16 vCPUs (Intel Xeon), summing to 6.9 min.", "BoltzTraP2, band interpolation and Boltzmann transport, 4 runs (10 atoms, 7 bands): from 11 s (88 irreducible k-points) to 19 s (1,352 irreducible k-points) on 4 vCPUs (Intel Xeon), summing to 59 s.", "BoltzTraP2, band interpolation and Boltzmann transport (10 atoms, 7 bands, 3,768 irreducible k-points): 54 s on 32 vCPUs (Intel Xeon).", "Together these used 2.4 vCPU-hours."]}}